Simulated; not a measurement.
{"formula": "La2RuGe3", "space_group": "Fmmm", "property": "plasma frequency and Fermi velocity", "method": {"name": "r²SCAN", "program": "The DFT code and BoltzTraP2 26.3.1", "known_error": "In our tests on 28 metals, its plasma frequencies missed the measured ones by 13% in the median and were mostly too high, most of all in the magnets Fe and FeSn, at 1.7 and 2.6 times the measured."}, "notes": ["BoltzTraP2 interpolated the bands from 2293 irreducible k-points. The sums over the Fermi surface are at 300 K, without spin–orbit coupling. The plasma frequency is Drude's, unscreened. All electrons are taken to have one mean free path λ, which isn't calculated. Correlations that make electrons heavier are left out."], "structure": {"cell": {"a": 8.688, "b": 8.605, "c": 14.791}, "sites": [["La", "8f", 0.25, 0.25, 0.25], ["La", "8g", 0.2416, 0, 0], ["Ru", "8i", 0, 0, 0.1662], ["Ge", "8i", 0, 0, 0.3301], ["Ge", "16m", 0, 0.2462, 0.0852]], "relaxed_in": "r²SCAN", "starting_structure": "a calculated one from the Alexandria database"}, "values": {"plasma_frequency_eV": 2.35, "rms_fermi_velocity_1e5_m_per_s": 2.73, "resistivity_times_mean_free_path_1e-16_ohm_m2": 26.5, "lowest_plasma_frequency_eV": 1.98, "highest_plasma_frequency_eV": 2.85, "resistivity_times_mean_free_path_along_best_axis_1e-16_ohm_m2": 19.2, "resistivity_times_mean_free_path_along_worst_axis_1e-16_ohm_m2": 35.8}, "ground_state": {"method": "r²SCAN", "program": "dft", "energy_above_hull_meV_per_atom": 67, "magnetic_order": "none"}, "notes_on_the_results": {"notes": ["The plasma frequency is 2.85 eV along c, 2.14 along a and 1.98 along b, with a root mean square of 2.35. On their own k-mesh, these sums have 0.65 states per eV and atom at the Fermi level.", "The resistivity times λ is 19.2 × 10⁻¹⁶ Ω m² along c, 30.1 along a and 35.8 along b, with a harmonic mean of 26.5."]}, "run_times": {"this_property": ["r²SCAN single point with band energies, 10 runs (12 atoms, 192 k-points): from 14 s (bands at 54 k-points) to 82 s (bands at 1,147 k-points) on 16 vCPUs (AMD EPYC), summing to 7.5 min.", "BoltzTraP2, band interpolation and Boltzmann transport, 5 runs (12 atoms, 8 bands): from 2 s (152 irreducible k-points) to 35 s (2,293 irreducible k-points) on 4 vCPUs (AMD EPYC), summing to 49 s.", "Together these used 2.0 vCPU-hours."]}}